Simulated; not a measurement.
{"formula": "WMoSe4", "space_group": "Cmm2", "property": "self-trapping of a carrier as a small polaron", "of": {"carrier": "electron"}, "method": {"name": "r²SCAN+rVV10 supercell at one k-point, searched from several distortions in PBEsol, with the carrier's self-interaction avoided by taking its energy from an orbital of the distorted, neutral cell and its forces from a run with a twentieth of it", "program": "VASP 6.6.1, with our DFT code for the permittivities", "known_error": "In 34 cases in oxides and halides, of which only three were free holes, it agreed with measurement on whether a carrier traps itself."}, "notes": ["A starting distortion around a single atom was calculated for Mo and W, and for no other element.", "The values leave out spin–orbit coupling."], "caution": "The crystal's structure or ground state is in some doubt; see the notes after the results.", "values": {"trapping_energy_eV": 0.0}, "structure": {"cell": {"a": 3.311, "b": 13.329, "c": 5.713}, "sites": [["W", "2a", 0, 0, 0], ["Mo", "2b", 0, 0.5, 0.4978], ["Se", "4e", 0, 0.1247, 0.3323], ["Se", "4e", 0, 0.3756, 0.8327]], "relaxed_in": "r²SCAN+rVV10", "starting_structure": "a calculated one from the Open Quantum Materials Database"}, "ground_state": {"method": "r²SCAN+rVV10", "program": "our DFT code", "energy_above_hull_meV_per_atom": 6, "magnetic_order": "none"}, "notes_on_the_results": {"notes": ["The supercell has 48 atoms, and its images lie 10.1 Å apart. In that cell, at one mean-value k-point, away from Γ, VASP relaxed three starting distortions with PBEsol, in which none bound the electron, and then the likeliest of them with r²SCAN+rVV10. In r²SCAN+rVV10, at that k-point, the undistorted cell's lowest empty orbital is 57% on Mo, 33% on W and 10% on Se, counting only what lies within spheres about the atoms, which would miss much of it if it is s-like.", "No self-trapped electron was found. From the likeliest starting structure it spread too far to count as localised in both functionals, even when the forces that it exerts on the atoms were artificially increased. So the trapping energy is given as 0. A large polaron, wider than the cell, isn't ruled out.", "The remaining notes are on the crystal's structure and ground state.", "Another structure of this formula, one from the Materials Project in space group P-6m2, lies 5 meV per atom below the crystal.", "At its size, the gap in r²SCAN+rVV10 is typically 20 to 40% too narrow, by our tests, and can be under half the real one."]}, "run_times": {"this_property": ["Our DFT code, r²SCAN single point, 2 runs (6 atoms): 8 s (80 k-points) and 12 s (360 k-points) on 4 vCPUs (AMD EPYC).", "Our DFT code, r²SCAN single point with band energies, 3 runs (6 atoms, 80 k-points): from 9 s (bands at 10 k-points) to 15 s (bands at 100 k-points) on 4 vCPUs (AMD EPYC), summing to 34 s.", "Our DFT code, r²SCAN DFPT Γ-point phonons, permittivity and Born charges with their ground state (6 atoms, 144 k-points, further k-points of its own for the field's response): 37 s on 16 vCPUs (AMD EPYC)."]}}